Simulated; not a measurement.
{"formula": "CrMnNiGa", "space_group": "F-43m", "property": "plasma frequency and Fermi velocity", "method": {"name": "r²SCAN", "program": "The DFT code and BoltzTraP2 26.3.1", "known_error": "In our tests on 28 metals, its plasma frequencies missed the measured ones by 13% in the median and were mostly too high, most of all in the magnets Fe and FeSn, at 1.7 and 2.6 times the measured."}, "notes": ["BoltzTraP2 interpolated the bands from 145 irreducible k-points. The sums over the Fermi surface are at 300 K, without spin–orbit coupling. The plasma frequency is Drude's, unscreened. All electrons are taken to have one mean free path λ, which isn't calculated. Correlations that make electrons heavier are left out.", "These are the figures of the magnetic order that is given, and can change much with that order.", "The remaining notes are on the crystal's structure and ground state.", "r²SCAN puts the magnetic metals Cr, Fe and Co too low in energy beside many of their compounds, so one that has been made can seem unstable, most of all where that element is among its competing phases.", "r²SCAN can give a metal moments that are too large, or that the real one lacks, and can choose the wrong order."], "values": {"plasma_frequency_eV": 3.71, "rms_fermi_velocity_1e5_m_per_s": 3.24, "resistivity_times_mean_free_path_1e-16_ohm_m2": 13.1, "spin_polarisation_of_current_percent": 31}, "structure": {"cell": {"a": 5.895}, "sites": [["Cr", "4a", 0, 0, 0], ["Mn", "4c", 0.25, 0.25, 0.25], ["Ni", "4b", 0.5, 0.5, 0.5], ["Ga", "4d", 0.75, 0.75, 0.75]], "relaxed_in": "r²SCAN", "starting_structure": "a calculated one from the Alexandria database"}, "ground_state": {"method": "r²SCAN", "program": "dft", "energy_above_hull_meV_per_atom": 54, "magnetic_order": "ferrimagnetic"}, "notes_on_the_results": {"notes": ["The mean plasma frequency is 3.00 eV for the majority spin and 2.18 eV for the minority spin, which add in squares. In these sums the two spins have 0.22 and 0.42 states per eV and atom, with root-mean-square velocities of 4.45 and 2.35 × 10⁵ m/s. With one relaxation time, the current's spin polarisation is 31%, in favour of the majority spin."]}, "run_times": {"this_property": ["r²SCAN single point with band energies, 3 runs (4 atoms, 16×16×16 k-mesh, spin-polarised): from 27 s (bands at 320 k-points) to 29 s (bands at 145 k-points) on 4 vCPUs (AMD EPYC), summing to 84 s.", "BoltzTraP2, band interpolation and Boltzmann transport, 2 runs (4 atoms, 9 bands): 9 s (56 irreducible k-points) and 11 s (145 irreducible k-points) on 4 vCPUs (AMD EPYC).", "Together these used 6.9 vCPU-minutes."]}}